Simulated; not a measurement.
{"formula": "C6H20CuNiO16", "space_group": "P-1", "property": "orbital make-up of the electronic states", "method": {"name": "r²SCAN+U+rVV10 (U = 2.4 eV on Ni), with Löwdin's projections of the states", "program": "our DFT code", "known_error": "In our tests on eleven compounds of Cr to Ni, VASP's U, which acts on other orbitals than our DFT code's, gave the d states 1 to 9 points more of the valence edge, in one made the lowest empty state another band's, and moved the d states' centre up by up to 0.4 eV and the anion's p down by up to 0.6 in the five where those were compared, while another choice of orbitals often changes a share by 10 to 60% of itself."}, "notes": ["Our DFT code projects the states on free atoms' orbitals, made orthogonal by Löwdin's method, and our own script averages over energy, so counts and shares are approximate.", "A shell's centre is the mean energy of the middle 80% of its filled states, over all its element's atoms, and its marks are the means around their 10% and 90% points. Its count includes its share of the bonds, so a formally empty shell has one too.", "What a shell has below the lowest energy that is counted, as in the 2s bands of N, O and F, is left out, so its count can be short.", "Energies are from the valence-band top, and states are counted down to −12 eV. A shell may have gaps between its marks, so its centre is a mean and needn't be a level. Weight in a distant band can pull a mark far out, and the centre too.", "The U lowers the filled states of the shell that it acts on and raises the empty ones, so these figures depend on its size.", "The shares of the highest filled and the lowest empty state are means over any states that are degenerate with them. Those within 0.3 eV can differ, since a flatter band nearby can outweigh that state.", "The rest of the states lies in shells that aren't named, such as most elements' outer s, or in no orbital, as between the atoms. Most metals' empty p shells aren't projected on, so their neighbours' counts and shares take in part of that weight.", "The remaining notes are on the crystal's structure and ground state.", "r²SCAN binds monovalent Cu in oxides too weakly against divalent Cu and the metal, by about 0.1 eV for each Cu atom in our test against measurement. So it makes Cu₂O unstable against CuO and Cu, though the real one is stable.", "r²SCAN+U+rVV10 can choose the wrong magnetic order, or give one to a crystal that really has none."], "caution": "The crystal's structure or ground state is in some doubt; see the notes after the results.", "values": {"filled_shells": {"Cu 3d": {"electrons_per_atom": 9.2, "centre_eV": -1.94, "lower_mark_eV": -4.4, "upper_mark_eV": -0.4}, "Ni 3d": {"electrons_per_atom": 8.2, "centre_eV": -3.03, "lower_mark_eV": -6.0, "upper_mark_eV": -1.7}, "H 1s": {"electrons_per_atom": 0.4, "centre_eV": -7.36, "lower_mark_eV": -9.2, "upper_mark_eV": -4.0}, "C 2p": {"electrons_per_atom": 2.2, "centre_eV": -6.23, "lower_mark_eV": -8.9, "upper_mark_eV": -2.8}, "O 2p": {"electrons_per_atom": 4.9, "centre_eV": -4.61, "lower_mark_eV": -8.6, "upper_mark_eV": -1.7}}, "shares_within_0.3_eV_of_the_valence_band_top_percent": {"Cu 3d": 70, "O 2p": 26, "the rest": 4}, "shares_within_0.3_eV_of_the_conduction_band_bottom_percent": {"Cu 3d": 66, "O 2p": 28, "C 2p": 1, "the rest": 5}, "shares_of_the_highest_filled_state_percent": {"Cu 3d": 68, "O 2p": 28, "the rest": 4}, "shares_of_the_lowest_empty_state_percent": {"Cu 3d": 67, "O 2p": 27, "C 2p": 1, "the rest": 5}, "other_spins_edge_below_the_valence_band_top_eV": 0.33, "other_spins_edge_above_the_conduction_band_bottom_eV": 2.53, "top_and_bottom_have_opposite_spins": false}, "structure": {"cell": {"a": 5.135, "b": 7.437, "c": 10.06, "alpha": 107.08, "beta": 97.59, "gamma": 97.21}, "sites": [["Cu", "1a", 0, 0, 0], ["Ni", "1b", 0, 0, 0.5], ["H", "2i", 0.1618, 0.5456, 0.3153], ["H", "2i", 0.2268, 0.9804, 0.7352], ["H", "2i", 0.2539, 0.9628, 0.2848], ["H", "2i", 0.2657, 0.3422, 0.6785], ["H", "2i", 0.2832, 0.4841, 0.1564], ["H", "2i", 0.2782, 0.2851, 0.8838], ["H", "2i", 0.308, 0.8039, 0.6273], ["H", "2i", 0.3393, 0.3112, 0.5255], ["H", "2i", 0.403, 0.8534, 0.3753], ["H", "2i", 0.4828, 0.177, 0.9443], ["C", "2i", 0.1221, 0.6261, 0.8654], ["C", "2i", 0.1558, 0.4278, 0.2199], ["C", "2i", 0.2934, 0.2783, 0.2586], ["O", "2i", 0.1637, 0.8808, 0.6422], ["O", "2i", 0.1971, 0.789, 0.9592], ["O", "2i", 0.2317, 0.8923, 0.3527], ["O", "2i", 0.2524, 0.1065, 0.1764], ["O", "2i", 0.2711, 0.5034, 0.845], ["O", "2i", 0.2936, 0.2452, 0.5929], ["O", "2i", 0.3024, 0.1595, 0.8897], ["O", "2i", 0.457, 0.3319, 0.3722]], "relaxed_in": "r²SCAN+U+rVV10 (U = 2.4 eV on Ni)", "starting_structure": "a measured one from the Crystallography Open Database"}, "ground_state": {"method": "r²SCAN+U+rVV10", "program": "our DFT code", "energy_above_hull_meV_per_atom": 46, "magnetic_order": "ferromagnetic", "kind_of_order_is_decided_in_this_method": false}, "notes_on_the_results": {"notes": ["The remaining notes are on the crystal's structure and ground state.", "The magnetic order is undecided, since the lowest states are too close to rank with confidence.", "The crystal has moments on Cu, which has no U, and in our tests on such compounds the gap in r²SCAN+U+rVV10 was typically a third of HSE06's."]}, "run_times": {"this_property": ["Our DFT code, r²SCAN+U+rVV10 single point with density of states (44 atoms, 60 k-points, 528-point k-mesh for the density of states, spin-polarised): 7.7 min on 16 vCPUs (AMD EPYC)."]}}